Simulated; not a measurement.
{"formula": "Sc3TiNi4", "space_group": "P4/mmm", "property": "orbital make-up of the electronic states", "method": {"name": "r²SCAN, with Löwdin's projections of the states", "program": "our DFT code", "known_error": "In our tests on 61 crystals, our DFT code and VASP agreed within 0.05 eV on a centre and 1 point on a share nine times in ten, but another choice of orbitals often changes a share by 10 to 60% of itself, and typically moves a centre by 0.1 eV, or by 0.3 for an early metal's d and 0.7 for a metal's p."}, "notes": ["Our DFT code projects the states on free atoms' orbitals, made orthogonal by Löwdin's method, and our own script averages over energy, so counts and shares are approximate.", "A shell's centre is the mean energy of the middle 80% of its filled states, over all its element's atoms, and its marks are the means around their 10% and 90% points. Its count includes its share of the bonds, so a formally empty shell has one too.", "Energies are from the Fermi level, and states are counted down to −12 eV, or −17 for Sc 3d and Ti 3d. A shell may have gaps between its marks, so its centre is a mean and needn't be a level. Weight in a distant band can pull a mark far out, and the centre too.", "Densities of states are of both spins, and are converged to about 5%, except beside narrow peaks and in dips. Those at the Fermi level are averaged over about 0.1 eV, so beside a steep edge they take in its tail.", "The rest of the states lies in shells that aren't named, such as most elements' outer s, or in no orbital, as between the atoms. Most metals' empty p shells aren't projected on, so their neighbours' counts and shares take in part of that weight.", "The d shell of Sc is wide enough to take in part of the neighbours' states, so its weight in the filled states and at the Fermi level can be too high."], "values": {"filled_shells": {"Sc 3d": {"electrons_per_atom": 2.0, "centre_eV": -2.25, "lower_mark_eV": -3.9, "upper_mark_eV": -0.4}, "Ti 3d": {"electrons_per_atom": 2.9, "centre_eV": -2.41, "lower_mark_eV": -4.0, "upper_mark_eV": -0.4}, "Ni 3d": {"electrons_per_atom": 8.9, "centre_eV": -2.25, "lower_mark_eV": -3.2, "upper_mark_eV": -1.3}}, "states_at_the_fermi_level_per_eV_per_atom": 0.64, "mean_states_per_eV_per_atom_in_ranges_from_the_fermi_level": {"−1.5 to 0 eV": 0.64, "−0.3 to 0 eV": 0.64, "0 to 0.3 eV": 0.91, "0 to 1.5 eV": 1.11}, "shares_at_the_fermi_level_percent": {"Ni 3d": 32, "Sc 3d": 31, "Ti 3d": 15, "the rest": 22}, "states_at_the_fermi_level_per_eV_per_atom_of_its_element": {"Sc 3d": 0.53, "Ti 3d": 0.77, "Ni 3d": 0.41}}, "structure": {"cell": {"a": 3.103, "c": 12.503}, "sites": [["Sc", "1a", 0, 0, 0], ["Sc", "2g", 0, 0, 0.2542], ["Ti", "1b", 0, 0, 0.5], ["Ni", "2h", 0.5, 0.5, 0.129], ["Ni", "2h", 0.5, 0.5, 0.3944]], "relaxed_in": "r²SCAN", "starting_structure": "a calculated one from the Alexandria database"}, "ground_state": {"method": "r²SCAN", "program": "our DFT code", "energy_above_hull_meV_per_atom": 23, "magnetic_order": "none"}, "notes_on_the_results": {"notes": ["Within 1.5 eV of the Fermi level the density of states, per eV and atom and averaged over about 0.1 eV, is highest (1.55) at +1.20 eV. Within 1.5 eV of the Fermi level it is lowest (0.40) at −1.00 eV."]}, "run_times": {"this_property": ["Our DFT code, r²SCAN single point with density of states (8 atoms, 363 k-points, 2,646-point k-mesh for the density of states): 11 s on 16 vCPUs (AMD EPYC)."]}}